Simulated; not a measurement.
{"formula": "SrFeO2", "space_group": "P4/mmm", "property": "relaxed structure and formation energy", "method": {"name": "r²SCAN+U (U = 2.5 eV on Fe)", "program": "dft", "known_error": "On oxides and halides with a U in our tests, it missed measured formation enthalpies by 0.03 eV per atom and volumes by 1% on average. Its competing phases and elements may have used any of our builds. Put on one zero, their energies agreed within 0.13 meV per atom in nine of ten, but about one magnetic run in fifty ended in another state."}, "notes": ["A learned potential took the relaxation's first steps, and DFT finished it. No distortion of lower symmetry was looked for, except any that an order of spins or orbitals brings, so the crystal may be unstable against one.", "The hull is built from a list of measured and predicted phases of these elements, in the same method. Most of those were relaxed by a learned potential and then loosely by DFT, which in a few left the potential's cell as it was.", "The energies of the metals with a U, and of O₂, F₂ and Cl₂, each have a shift that is fitted to measured formation enthalpies.", "The formation energy is relative to fcc Sr (ferromagnetic in r²SCAN, unlike the real metal; the moments lower that metal by about 8 meV per Sr atom), Fe's fitted energy and O₂'s fitted energy.", "Its gap is called direct or indirect in the zone of the magnetic cell, which is twice as large as the crystal's primitive cell and folds its bands.", "In our tests on oxides, the gap in r²SCAN with a U missed measured ones by 0.5 eV on average, and was about as often too wide as too narrow.", "r²SCAN+U can choose the wrong magnetic order, or give one to a crystal that really has none."], "caution": "Some of these results are doubtful; see the notes after them.", "structure": {"cell": {"a": 4.006, "c": 3.456}, "sites": [["Sr", "1a", 0, 0, 0], ["Fe", "1d", 0.5, 0.5, 0.5], ["O", "2e", 0, 0.5, 0.5]], "relaxed_in": "r²SCAN+U (U = 2.5 eV on Fe)", "before_relaxation": {"source": "a measured one from the Crystallography Open Database", "space_group": "P4/mmm", "cell": {"a": 3.991, "c": 3.475}, "sites": [["Sr", "1a", 0, 0, 0], ["Fe", "1d", 0.5, 0.5, 0.5], ["O", "2e", 0, 0.5, 0.5]]}}, "values": {"formation_energy_eV_per_atom": -2.311, "energy_above_hull_meV_per_atom": 26, "band_gap_eV": 1.12, "gap_is_direct": false, "least_direct_gap_eV": 1.82, "density_g_per_cm3": 5.25, "volume_Å3_per_atom": 13.87, "magnetic_order": "antiferromagnetic", "kind_of_order_is_decided_in_this_method": true, "net_moment_μB_per_formula_unit": 0.0, "dimensions_of_bonding": 3, "is_polar": false, "nearest_neighbours_Å": {"Fe–O": 2.0, "Sr–O": 2.65}, "neighbours": {"Sr": "8 O at 2.65 Å [SrO₈ cube]", "Fe": "4 O at 2.00 Å [FeO₄ square]", "O": "2 Fe at 2.00 Å (180° apart) and 4 Sr at 2.65 Å"}, "shortest_distances_of_other_pairs_Å": {"Sr–Fe": 3.32, "Sr–Sr": 3.46, "Fe–Fe": 3.46}, "lowest_mixture_of_other_formulas": [{"formula": "Sr3Fe2O6", "space_group": "I4/mmm", "share_of_atoms": 0.917, "formation_energy_eV_per_atom": -2.55, "structure_is_from": "the Materials Project"}, {"formula": "Fe", "share_of_atoms": 0.083}], "energy_above_that_mixture_meV_per_atom": 26}, "measured": ["Measured at an unlisted temperature: a = 3.991 Å and c = 3.475 Å (Tassel et al., Journal of the American Chemical Society 130, 3764, 2008; COD 4124111). The relaxed volume is 0.2% larger.", "The measured magnetic order is antiferromagnetic, in a G-type pattern, at 10 K, by neutron diffraction, on a powder (Tsujimoto et al., Nature, 2007).", "The measured ordered moment of its Fe atoms is 3.6 μB, at 10 K, by neutron diffraction, on a powder (Tsujimoto et al., Nature, 2007).", "The measured Néel temperature is 473 K, by neutron diffraction and Mössbauer spectroscopy, on a powder (Tsujimoto et al., Nature, 2007).", "The measured direction of the moments is in the basal plane, at 293 K, by neutron diffraction, on a powder (Tsujimoto et al., Nature, 2007).", "The measured quadrupole splitting of its Fe atoms is 1.06 mm/s, at 473 K, by Mössbauer spectroscopy, on a powder (Tsujimoto et al., Nature, 2007).", "A real order can be non-collinear, or repeat over a longer distance than any of the few arrangements that are calculated.", "An ordered moment that is measured by neutrons includes the orbital part, and in an antiferromagnet is lowered by zero-point fluctuations of the spins, while a calculated one is the spin within a sphere.", "Measured: volume 13.84 Å³/atom (diffraction)."], "notes_on_the_results": {"notes": ["Through its 8 O, Sr shares faces with 2 Sr, edges with 4 Sr and 8 Fe, and corners with 8 Sr. Through its 4 O, Fe shares edges with 8 Sr, and corners with 4 Fe (Fe–O–Fe 180°).", "Learned potentials relaxed some other structures of this formula and put them higher, and DFT didn't calculate them. The nearest is in space group P-1, and is estimated to lie about 135 meV per atom higher.", "The relaxed crystal is itself among the listed phases, one from the Materials Project, and the Materials Project or the COD lists a sample in its space group.", "The lowest calculated mixture of competing phases rests on the fitted energy of Fe, with which that metal's compounds are usually off by 0.1 eV for each of its atoms, and seldom by over 0.3. Alloys and other metal-rich compounds of Fe are left out in r²SCAN+U, and one of them might lower the mixture.", "Occupations of the d shells' natural orbitals, out of 1 for each spin, with U = 2.5 eV on Fe: Fe, majority 1.00 × 3, 0.98, 0.96 and minority 0.85, 0.23, 0.09, 0.06 × 2.", "The electrons with a U may settle in several states, and this is the lowest that a search found in this cell."]}, "run_times": {"relaxation_and_ground_state": ["r²SCAN+U single point, 18 runs: from 4 s (4 atoms, 160 k-points, spin-polarised) to 19 s (16 atoms, 128 k-points, spin-polarised, light settings) on 4 vCPUs, summing to 2.6 min.", "r²SCAN+U search for the lowest filling of the orbitals, 2 runs (spin-polarised, light settings): 2 s (4 atoms, 54 k-points) and 2 s (8 atoms, 3×3×3 k-mesh) on 4 vCPUs (AMD EPYC).", "r²SCAN+U relaxation, 2 runs (spin-polarised, 5 steps): 9 s (8 atoms, 5×5×5 k-mesh) and 22 s (4 atoms, 686 k-points) on 4 vCPUs (Intel Xeon).", "r²SCAN+U relaxation (4 atoms, 3,744 k-points, spin-polarised, 5 steps): 13 s on 16 vCPUs (AMD EPYC).", "r²SCAN+U single point with band energies, 3 runs (8 atoms, 7×7×7 k-mesh, spin-polarised): from 7 s (bands at 15 k-points) to 10 s (bands at 60 k-points) on 4 vCPUs (AMD EPYC), summing to 24 s.", "Together these used 18 vCPU-minutes."]}}